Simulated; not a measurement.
{"formula": "HfVIrAl", "space_group": "F-43m", "property": "Bader charges", "method": {"name": "r²SCAN, with Bader's analysis of the density", "program": "our DFT code", "known_error": "In our tests on over 100 crystals, our DFT code's and VASP's mean charges of an element differed by 0.01 e in the median, and by about 0.3 e at most, in perchlorates, where our DFT code's match a calculation with all the electrons."}, "notes": ["A Bader charge is not an oxidation state: in a salt it's usually smaller, and in an alloy it also counts how the atoms share the space.", "Our own script averages the atoms' charges, and gives any maximum of the density on a bond between two like atoms of a non-metal or metalloid to those atoms.", "The values leave out spin–orbit coupling.", "The remaining notes are on the crystal's structure and ground state.", "In an intermetallic compound, boride, carbide or silicide of a transition metal, the gap in r²SCAN can be too wide as well as too narrow.", "r²SCAN can choose the wrong magnetic order, or give one to a crystal that really has none."], "values": {"mean_charges_e": {"Hf": 1.45, "V": 0.5, "Ir": -3.37, "Al": 1.41}, "mean_basin_volumes_Å3": {"Hf": 13.1, "V": 12.7, "Ir": 29.2, "Al": 8.4}}, "structure": {"cell": {"a": 6.33}, "sites": [["Hf", "4a", 0, 0, 0], ["V", "4c", 0.25, 0.25, 0.25], ["Ir", "4d", 0.75, 0.75, 0.75], ["Al", "4b", 0.5, 0.5, 0.5]], "relaxed_in": "r²SCAN", "starting_structure": "a calculated one from the Alexandria database"}, "ground_state": {"method": "r²SCAN", "program": "our DFT code", "energy_above_hull_meV_per_atom": 0, "magnetic_order": "ferromagnetic"}, "run_times": {"this_property": ["Our DFT code, r²SCAN single point with Bader charges (4 atoms, 9×9×9 k-mesh, spin-polarised): 18 s on 4 vCPUs (AMD EPYC)."]}}